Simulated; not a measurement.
{"formula": "BaAgP", "space_group": "P6_3/mmc", "property": "orbital make-up of the electronic states", "method": {"name": "r²SCAN+rVV10, with Löwdin's projections of the states", "program": "our DFT code", "known_error": "In our tests on 61 crystals, our DFT code and VASP agreed within 0.05 eV on a centre and 1 point on a share nine times in ten, but another choice of orbitals often changes a share by 10 to 60% of itself, and typically moves a centre by 0.1 eV, or by 0.3 for an early metal's d and 0.7 for a metal's p."}, "notes": ["Our DFT code projects the states on free atoms' orbitals, made orthogonal by Löwdin's method, and our own script averages over energy, so counts and shares are approximate.", "A shell's centre is the mean energy of the middle 80% of its filled states, over all its element's atoms, and its marks are the means around their 10% and 90% points. Its count includes its share of the bonds, so a formally empty shell has one too.", "Energies are from the valence-band top, and states are counted down to −12 eV, or −17 for Ba 5p and P 3p. A shell may have gaps between its marks, so its centre is a mean and needn't be a level. Weight in a distant band can pull a mark far out, and the centre too.", "The shares of the highest filled and the lowest empty state are means over any states that are degenerate with them. Those within 0.3 eV can differ, since a flatter band nearby can outweigh that state.", "The rest of the states lies in shells that aren't named, such as most elements' outer s, or in no orbital, as between the atoms. Most metals' empty p shells aren't projected on, so their neighbours' counts and shares take in part of that weight.", "The empty d shell of Ba is projected on for the shares, and not for the counts.", "The d shell of Ba is wide enough to take in part of the neighbours' states, so its weight in the filled states can be too high.", "These states are calculated without spin–orbit coupling, which would split Ba 5p."], "caution": "The crystal's structure or ground state is in some doubt; see the notes after the results.", "values": {"filled_shells": {"Ba 5p": {"electrons_per_atom": 6.0, "centre_eV": -13.76, "lower_mark_eV": -14.0, "upper_mark_eV": -13.1}, "Ag 4d": {"electrons_per_atom": 9.8, "centre_eV": -5.26, "lower_mark_eV": -5.7, "upper_mark_eV": -4.2}, "P 3p": {"electrons_per_atom": 4.7, "centre_eV": -2.45, "lower_mark_eV": -5.5, "upper_mark_eV": -1.2}}, "shares_within_0.3_eV_of_the_valence_band_top_percent": {"P 3p": 70, "Ag 4d": 16, "Ba 5d": 8, "the rest": 7}, "shares_within_0.3_eV_of_the_conduction_band_bottom_percent": {"Ba 5d": 77, "P 3p": 7, "Ag 4d": 2, "the rest": 14}, "shares_of_the_highest_filled_state_percent": {"P 3p": 77, "Ag 4d": 16, "the rest": 7}, "shares_of_the_lowest_empty_state_percent": {"Ba 5d": 83, "P 3p": 4, "the rest": 13}}, "structure": {"cell": {"a": 4.483, "c": 8.865}, "sites": [["Ba", "2a", 0, 0, 0], ["Ag", "2c", "1/3", "2/3", 0.25], ["P", "2d", "1/3", "2/3", 0.75]], "relaxed_in": "r²SCAN+rVV10", "starting_structure": "a measured one from the Crystallography Open Database"}, "ground_state": {"method": "r²SCAN+rVV10", "program": "our DFT code", "energy_above_hull_meV_per_atom": 0, "magnetic_order": "none"}, "notes_on_the_results": {"notes": ["The highest energy at which Ba 5p holds most of the states is −13.48 eV, and the next band begins 2.60 eV above that.", "The remaining notes are on the crystal's structure and ground state.", "In r²SCAN+rVV10, a gap as narrow as this crystal's is often half the real one, or less."]}, "run_times": {"this_property": ["Our DFT code, r²SCAN+rVV10 single point with density of states, 2 runs (6 atoms, 256 k-points, 1,372-point k-mesh for the density of states): 5 to 7 s each on 16 vCPUs (AMD EPYC).", "Of these, the runs added for the analysis of the shells used 1.9 vCPU-minutes.", "Of these, the runs added for the analysis of the band edges used 80 vCPU-seconds."]}}